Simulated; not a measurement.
{"formula": "NbV2Ir", "space_group": "Ama2", "property": "orbital make-up of the electronic states", "method": {"name": "r²SCAN, with Löwdin's projections of the states", "program": "our DFT code", "known_error": "In our tests on 61 crystals, our DFT code and VASP agreed within 0.05 eV on a centre and 1 point on a share nine times in ten, but another choice of orbitals often changes a share by 10 to 60% of itself, and typically moves a centre by 0.1 eV, or by 0.3 for an early metal's d and 0.7 for a metal's p."}, "notes": ["Our DFT code projects the states on free atoms' orbitals, made orthogonal by Löwdin's method, and our own script averages over energy, so counts and shares are approximate.", "A shell's centre is the mean energy of the middle 80% of its filled states, over all its element's atoms, and its marks are the means around their 10% and 90% points. Its count includes its share of the bonds, so a formally empty shell has one too.", "Energies are from the Fermi level, and states are counted down to −12 eV, or −17 for Nb 4d and V 3d. A shell may have gaps between its marks, so its centre is a mean and needn't be a level. Weight in a distant band can pull a mark far out, and the centre too.", "Densities of states are of both spins, and are converged to about 5%, except beside narrow peaks and in dips. Those at the Fermi level are averaged over about 0.1 eV, so beside a steep edge they take in its tail.", "The rest of the states lies in shells that aren't named, such as most elements' outer s, or in no orbital, as between the atoms. Most metals' empty p shells aren't projected on, so their neighbours' counts and shares take in part of that weight.", "These states are calculated without spin–orbit coupling, which would split Ir 5d."], "values": {"filled_shells": {"Nb 4d": {"electrons_per_atom": 4.4, "centre_eV": -2.68, "lower_mark_eV": -5.1, "upper_mark_eV": -0.8}, "V 3d": {"electrons_per_atom": 3.9, "centre_eV": -1.88, "lower_mark_eV": -4.5, "upper_mark_eV": -0.5}, "Ir 5d": {"electrons_per_atom": 7.8, "centre_eV": -3.87, "lower_mark_eV": -4.9, "upper_mark_eV": -1.9}}, "states_at_the_fermi_level_per_eV_per_atom": 0.52, "mean_states_per_eV_per_atom_in_ranges_from_the_fermi_level": {"−1.5 to 0 eV": 1.02, "−0.3 to 0 eV": 0.48, "0 to 0.3 eV": 0.93, "0 to 1.5 eV": 1.07}, "shares_at_the_fermi_level_percent": {"V 3d": 62, "Nb 4d": 17, "Ir 5d": 11, "the rest": 10}, "states_at_the_fermi_level_per_eV_per_atom_of_its_element": {"Nb 4d": 0.37, "V 3d": 0.65, "Ir 5d": 0.23}}, "structure": {"cell": {"a": 4.892, "b": 6.943, "c": 6.935}, "sites": [["Nb", "4b", 0.25, 0.1283, 0], ["V", "4a", 0, 0, 0.3775], ["V", "4b", 0.25, 0.3774, 0.2477], ["Ir", "4b", 0.25, 0.2449, 0.624]], "relaxed_in": "r²SCAN", "starting_structure": "a calculated one from the Open Quantum Materials Database"}, "ground_state": {"method": "r²SCAN", "program": "our DFT code", "energy_above_hull_meV_per_atom": 55, "magnetic_order": "none"}, "notes_on_the_results": {"notes": ["Within 1.5 eV of the Fermi level the density of states, per eV and atom and averaged over about 0.1 eV, is highest (1.56) at −1.45 eV. It stays above half of that from −2.03 to −0.73 eV, which reaches beyond those 1.5 eV. Within 1.5 eV of the Fermi level it is lowest (0.46) at −0.10 eV."]}, "run_times": {"this_property": ["Our DFT code, r²SCAN single point with density of states (8 atoms, 7×7×7 k-mesh, 14×14×14 k-mesh for the density of states): 34 s on 16 vCPUs (AMD EPYC)."]}}